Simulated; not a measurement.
{"formula": "Tl2Zr2SnSe6", "space_group": "C2/m", "property": "band gap", "method": {"name": "HSE06, without phonons or spin–orbit coupling, but for the values that name the coupling", "program": "dft", "known_error": "In our tests on 150 semiconductors to which it gave 1 to 4 eV, HSE06 missed the measured gap by 0.3 eV on average, and was up to about 1 eV too narrow in ionic ones."}, "notes": ["HSE06's band edges were sought on its k-mesh, at points where the ground state's bands lie at or near their edges, and where its own levels pointed to a narrower gap. So a place that symmetry doesn't fix is usually taken from those bands, and is only rough.", "The change that spin–orbit coupling makes to the gap is from HSE06 made self-consistent with it.", "Coordinates of k are in the reciprocal axes of the conventional cell."], "structure": {"cell": {"a": 6.955, "b": 11.986, "c": 7.866, "beta": 105.72}, "sites": [["Tl", "4g", 0, 0.1583, 0], ["Zr", "4h", 0, 0.3334, 0.5], ["Sn", "2c", 0, 0, 0.5], ["Se", "4i", 0.2996, 0, 0.2965], ["Se", "8j", 0.2423, 0.1782, 0.7034]], "relaxed_in": "r²SCAN+rVV10", "starting_structure": "a calculated one from the Alexandria database"}, "values": {"band_gap_eV": 1.48, "gap_type": "indirect", "valence_top_at": "near k = (0.25, 0.02, 0.38)", "conduction_bottom_at": "near k = (0.29, 0.98, 0.17)", "least_direct_gap_eV": 1.81, "least_direct_gap_at": "near k = (0.29, 0, 0.36)", "band_gap_with_spin_orbit_eV": 1.44, "least_direct_gap_with_spin_orbit_eV": 1.77}, "ground_state": {"method": "r²SCAN+rVV10", "program": "dft", "energy_above_hull_meV_per_atom": 7, "band_gap_eV": 1.14, "band_gap_with_spin_orbit_eV": 1.1, "magnetic_order": "none"}, "run_times": {"this_property": ["HSE06 single point with band energies, 2 runs (11 atoms): 24 s (18 k-points, bands at 3 k-points) and 69 s (48 k-points, bands at 7 k-points) on 16 vCPUs (Intel Xeon).", "HSE06+SOC single point with band energies (11 atoms, 18 k-points, bands at 3 k-points): 2.9 min on 32 vCPUs (Intel Xeon).", "Together these used 2.0 vCPU-hours."]}}